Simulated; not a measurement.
{"formula": "TlScP2S7", "space_group": "C2", "property": "orbital make-up of the electronic states", "method": {"name": "r²SCAN+rVV10, with Löwdin's projections of the states", "program": "our DFT code", "known_error": "In our tests on 61 crystals, our DFT code and VASP agreed within 0.05 eV on a centre and 1 point on a share nine times in ten, but another choice of orbitals often changes a share by 10 to 60% of itself, and typically moves a centre by 0.1 eV, or by 0.3 for an early metal's d and 0.7 for a metal's p."}, "notes": ["Our DFT code projects the states on free atoms' orbitals, made orthogonal by Löwdin's method, and our own script averages over energy, so counts and shares are approximate.", "A shell's centre is the mean energy of the middle 80% of its filled states, over all its element's atoms, and its marks are the means around their 10% and 90% points. Its count includes its share of the bonds, so a formally empty shell has one too.", "Energies are from the valence-band top, and states are counted down to −17 eV. A shell may have gaps between its marks, so its centre is a mean and needn't be a level. Weight in a distant band can pull a mark far out, and the centre too.", "The shares of the highest filled and the lowest empty state are means over any states that are degenerate with them. Those within 0.3 eV can differ, since a flatter band nearby can outweigh that state.", "The rest of the states lies in shells that aren't named, such as most elements' outer s, or in no orbital, as between the atoms. Most metals' empty p shells aren't projected on, so their neighbours' counts and shares take in part of that weight.", "The d shell of Sc is wide enough to take in part of the neighbours' states, so its weight in the filled states can be too high.", "These states are calculated without spin–orbit coupling, which would split Tl 6p.", "The remaining notes are on the crystal's structure and ground state.", "The gap in r²SCAN+rVV10 is typically 20 to 30% too narrow, by our tests."], "structure": {"cell": {"a": 8.668, "b": 9.837, "c": 6.256, "beta": 98.15}, "sites": [["Tl", "2a", 0, 0, 0], ["Sc", "2b", 0, 0.3864, 0.5], ["P", "4c", 0.1972, 0.7382, 0.5912], ["S", "2b", 0, 0.8688, 0.5], ["S", "4c", 0.1368, 0.5739, 0.7523], ["S", "4c", 0.168, 0.3601, 0.1988], ["S", "4c", 0.2012, 0.2108, 0.6758]], "relaxed_in": "r²SCAN+rVV10", "starting_structure": "a calculated one from the Materials Project"}, "values": {"filled_shells": {"Tl 6s": {"electrons_per_atom": 2.0, "centre_eV": -4.02, "lower_mark_eV": -5.4, "upper_mark_eV": -1.4}, "Tl 6p": {"electrons_per_atom": 0.7, "centre_eV": null, "lower_mark_eV": null, "upper_mark_eV": -1.1}, "Sc 3d": {"electrons_per_atom": 1.6, "centre_eV": null, "lower_mark_eV": null, "upper_mark_eV": -0.8}, "P 3p": {"electrons_per_atom": 2.8, "centre_eV": null, "lower_mark_eV": null, "upper_mark_eV": -3.9}, "S 3p": {"electrons_per_atom": 4.5, "centre_eV": -2.34, "lower_mark_eV": -6.0, "upper_mark_eV": -0.6}}, "shares_within_0.3_eV_of_the_valence_band_top_percent": {"S 3p": 92, "Tl 6s": 3, "Sc 3d": 1, "Tl 6p": 1, "the rest": 2}, "shares_within_0.3_eV_of_the_conduction_band_bottom_percent": {"Sc 3d": 52, "S 3p": 21, "Tl 6p": 3, "P 3p": 2, "the rest": 22}, "shares_of_the_highest_filled_state_percent": {"S 3p": 87, "Tl 6s": 10, "Sc 3d": 1, "Tl 6p": 1, "the rest": 1}, "shares_of_the_lowest_empty_state_percent": {"Sc 3d": 53, "S 3p": 18, "Tl 6p": 3, "P 3p": 1, "the rest": 25}}, "ground_state": {"method": "r²SCAN+rVV10", "program": "our DFT code", "energy_above_hull_meV_per_atom": 0, "magnetic_order": "none"}, "notes_on_the_results": {"notes": ["Part of Tl 6p lies far down, among the s bands, which pull its lower mark down to −13.9 eV, and can pull its centre too, which comes out at −4.21 eV, so neither is given as a value.", "Part of Sc 3d lies far down, among the s bands, which pull its lower mark down to −9.3 eV, and can pull its centre too, which comes out at −2.46 eV, so neither is given as a value.", "Part of P 3p lies far down, among the s bands, which pull its lower mark down to −13.0 eV, and can pull its centre too, which comes out at −7.63 eV, so neither is given as a value."]}, "run_times": {"this_property": ["Our DFT code, r²SCAN+rVV10 single point with density of states (11 atoms, 4×4×4 k-mesh, 9×9×9 k-mesh for the density of states): 33 s on 16 vCPUs (AMD EPYC)."]}}